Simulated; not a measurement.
{"formula": "MoCoAs", "space_group": "Pnma", "property": "electric field gradients and quadrupole couplings", "method": {"name": "r²SCAN", "program": "dft", "known_error": "In our tests on 74 crystals, none a known magnet or with a U, 83 quadrupole couplings lay typically 10% from the measured ones, but small ones can be far off, and in four salts with nearly degenerate d orbitals Fe's Mössbauer splittings were mostly 1.6 to 3 times too large."}, "notes": ["The gradients are for atoms at rest. Vzz is the tensor's principal value of largest size. A coupling is the size of eQVzz/h, for the isotope's tabulated quadrupole moment Q (Stone, IAEA, INDC(NDS)-0833, 2021).", "The gradients are those of the magnetic state, whose order, uneven filling of the orbitals or slight distortion can give a site a gradient or an asymmetry that the structure's symmetry forbids. Where it makes a site's atoms differ, the largest is given. An NQR line leaves out the hyperfine field of that order, which would split it.", "The remaining notes are on the crystal's structure and ground state.", "r²SCAN puts the magnetic metals Cr, Fe and Co too low in energy beside many of their compounds, so one that has been made can seem unstable, most of all where that element is among its competing phases.", "r²SCAN can give a metal moments that are too large, or that the real one lacks, and can choose the wrong order."], "caution": "Some of these results are doubtful; see the notes after them.", "values": {"sites": {"Mo": {"Vzz_1e21_V_per_m2": -7.34, "asymmetry": 0.13, "isotope": "95Mo", "quadrupole_coupling_size_MHz": 3.91, "highest_NQR_line_MHz": 1.17}, "Co": {"Vzz_1e21_V_per_m2": -0.52, "asymmetry": 0.55, "isotope": "59Co", "quadrupole_coupling_size_MHz": 5.24, "highest_NQR_line_MHz": 1.09}, "As": {"Vzz_1e21_V_per_m2": -2.77, "asymmetry": 0.41, "Vzz_axis": "at 47° to its shortest bond (to Co)", "isotope": "75As", "quadrupole_coupling_size_MHz": 20.8, "highest_NQR_line_MHz": 10.7}}}, "structure": {"cell": {"a": 6.032, "b": 3.821, "c": 6.912}, "sites": [["Mo", "4c", 0.0256, 0.25, 0.1683], ["Co", "4c", 0.147, 0.25, 0.5632], ["As", "4c", 0.2724, 0.25, 0.8779]], "relaxed_in": "r²SCAN", "starting_structure": "a calculated one, made by putting other elements into a structure from the Materials Project or the Crystallography Open Database and relaxing it with the learned potential PET-OMat"}, "ground_state": {"method": "r²SCAN", "program": "dft", "energy_above_hull_meV_per_atom": 94, "magnetic_order": "ferrimagnetic"}, "notes_on_the_results": {"notes": ["By Löwdin's projections, As's p orbital along the axis of Vzz holds 1.23 electrons, and the two across it 1.23 each on average. These counts move charge from anions to cations, so they compare only between sites with like neighbours, and to about 0.03 electron. In our tests an imbalance of under 0.2 electron followed the gradient poorly.", "At Mo and Co, a coarser mesh of k-points may change the gradient by up to a quarter, or by 0.04 × 10²¹ V/m² where it is small."]}, "run_times": {"this_property": ["r²SCAN single point with electric field gradients, 2 runs (12 atoms, spin-polarised): 45 s (540 k-points) and 85 s (1,176 k-points) on 16 vCPUs (AMD EPYC).", "r²SCAN single point (12 atoms, 540 k-points, spin-polarised): 49 s on 16 vCPUs (AMD EPYC).", "Together these used 48 vCPU-minutes."]}}